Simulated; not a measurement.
{"formula": "Li2MgPaS4", "space_group": "I-4m2", "property": "relaxed structure and formation energy", "method": {"name": "r²SCAN", "program": "dft", "known_error": "On compounds of Pa to Cm in our tests, with or without rVV10, it missed over 50 measured formation enthalpies by 0.07 to 0.08 eV per atom and 147 volumes by 2.2% on average. Its competing phases and elements may have used any of our builds. Put on one zero, their energies agreed within 0.13 meV per atom in nine of ten, but about one magnetic run in fifty ended in another state."}, "notes": ["A learned potential took the relaxation's first steps, and DFT finished it. No distortion of lower symmetry was looked for, except any that an order of spins or orbitals brings, so the crystal may be unstable against one.", "In our tests the cohesive energies of Th to Cm missed by up to 1 eV per atom.", "A label such as Li1 counts that element's sites, in the structure's order.", "The formation energy is relative to bcc Li, hcp Mg, tetragonal Pa and orthorhombic S₈.", "A partly filled 5f shell has several states in r²SCAN, and a calculation can end in one that is up to 0.1 eV per atom above the lowest, with another gap and another ranking of the magnetic orders.", "The moments on protactinium are the spins alone, without the orbital moment, which opposes the spin and is usually as large or larger. The real moments on protactinium, and their order, may be quite different, or they may vanish.", "Protactinium has no stable isotope, so this crystal is radioactive.", "Its gap is called direct or indirect in the zone of the magnetic cell, which is twice as large as the crystal's primitive cell and folds its bands. r²SCAN puts the filled 5f levels of protactinium too high and the empty ones too low, so the real gap may be much wider than r²SCAN's.", "r²SCAN can choose the wrong magnetic order, or give one to a crystal that really has none."], "structure": {"cell": {"a": 5.44, "c": 10.725}, "sites": [["Li", "2a", 0, 0, 0], ["Li", "2c", 0, 0.5, 0.25], ["Mg", "2b", 0, 0, 0.5], ["Pa", "2d", 0, 0.5, 0.75], ["S", "4e", 0, 0, 0.2591], ["S", "4f", 0, 0.5, 0.5003]], "relaxed_in": "r²SCAN", "before_relaxation": {"source": "a calculated one, made by putting other elements into a structure from the Materials Project or the Crystallography Open Database and relaxing it with the learned potential PET-OMat", "space_group": "I-4m2", "cell": {"a": 5.394, "c": 10.713}, "sites": [["Li", "2a", 0, 0, 0], ["Li", "2c", 0, 0.5, 0.25], ["Mg", "2b", 0, 0, 0.5], ["Pa", "2d", 0, 0.5, 0.75], ["S", "4e", 0, 0, 0.2564], ["S", "4f", 0, 0.5, 0.5012]]}}, "values": {"formation_energy_eV_per_atom": -1.693, "cohesive_energy_eV_per_atom": 4.58, "band_gap_eV": 0.49, "gap_is_direct": true, "least_direct_gap_eV": 0.49, "density_g_per_cm3": 4.16, "volume_Å3_per_atom": 19.83, "magnetic_order": "antiferromagnetic", "kind_of_order_is_decided_in_this_method": true, "net_moment_μB_per_formula_unit": 0.0, "dimensions_of_bonding": 3, "is_polar": false, "nearest_neighbours_Å": {"Mg–S": 2.58, "Li–S": 2.68, "Pa–S": 2.68}, "neighbours": {"Li1": "6 S (4 at 2.72 and 2 at 2.78 Å) [LiS₆ octahedron]", "Li2": "6 S (2 at 2.68 and 4 at 2.72 Å) [LiS₆ octahedron]", "Mg": "6 S (2 at 2.58 and 4 at 2.72 Å) [MgS₆ octahedron]", "Pa": "6 S (2 at 2.68 and 4 at 2.72 Å) [PaS₆ octahedron]", "S1": "1 Mg at 2.58 Å, 3 Li (2 at 2.72 and 1 at 2.78 Å) and 2 Pa at 2.72 Å", "S2": "1 Pa at 2.68 Å, 3 Li (1 at 2.68 and 2 at 2.72 Å) and 2 Mg at 2.72 Å"}, "shortest_distances_of_other_pairs_Å": {"Li–Li": 3.82, "Li–Mg": 3.82, "Li–Pa": 3.82, "Mg–Pa": 3.82}}, "notes_on_the_results": {"notes": ["Through its 6 S, Li1 shares edges with 4 Li, 4 Mg and 4 Pa, and corners with 4 Li (Li–S–Li 180°) and 2 Mg. Through its 6 S, Li2 shares edges with 4 Li, 4 Mg and 4 Pa, and corners with 4 Li (Li–S–Li 176°) and 2 Pa. Through its 6 S, Mg shares edges with 8 Li and 4 Pa, and corners with 2 Li and 4 Mg (Mg–S–Mg 180°). Through its 6 S, Pa shares edges with 8 Li and 4 Mg, and corners with 2 Li and 4 Pa (Pa–S–Pa 176°).", "No energy above the hull was calculated in this method.", "The f electrons can settle in several states here, and a plain start needn't reach the lowest. So after a first relaxation and search of the magnetic orders, the DFT code searched for it, on coarse settings and with no symmetry imposed. The r²SCAN structure and order were then found again, starting from that search's orbitals. A lower state may still exist, as in a larger cell. Each search of the orbitals was also tried with a negligible U, of 10⁻⁶ eV, which can change where it ends. The crystal isn't compared with competing phases, since their orbitals weren't searched in that way. The ground state wasn't run with spin–orbit coupling, since such a run can't be started from chosen orbitals here."]}, "run_times": {"relaxation_and_ground_state": ["The learned potential PET-MAD, first guess at the structure, which DFT may not use (8 atoms): 9 s on 4 vCPUs (Intel Xeon).", "r²SCAN single point, 6 runs: from 9 s (8 atoms, 200 k-points, light settings) to 34 s (8 atoms, 600 k-points, spin-polarised) on 4 vCPUs (Intel Xeon), summing to 2.2 min.", "r²SCAN single point, 4 runs (spin-polarised): from 7 s (16 atoms, 128 k-points, light settings) to 14 s (32 atoms, 50 k-points, light settings) on 16 vCPUs, summing to 41 s.", "r²SCAN relaxation (8 atoms, 245 k-points, spin-polarised, 6 steps): 14 s on 16 vCPUs (Intel Xeon).", "r²SCAN search for the lowest filling of the orbitals, 3 runs (8 atoms, 16 k-points, spin-polarised, light settings): 19 to 50 s each on 8 vCPUs (Intel Xeon), summing to 1.9 min.", "r²SCAN search for the lowest filling of the orbitals, 3 runs (spin-polarised, light settings): from 16 s (8 atoms, 16 k-points) to 1.8 min (16 atoms, 8 k-points) on 4 vCPUs (Intel Xeon), summing to 2.6 min.", "r²SCAN single point, 11 runs: from 9 s (8 atoms, 75 k-points, light settings) to 2.6 min (8 atoms, 147 k-points, spin-polarised) on 8 vCPUs (Intel Xeon), summing to 8.4 min.", "r²SCAN single point, 2 runs (spin-polarised): 83 s (8 atoms, 147 k-points) and 3.6 min (16 atoms, 60 k-points) on 4 vCPUs (Intel Xeon).", "r²SCAN relaxation (8 atoms, 147 k-points, spin-polarised, 6 steps): 31 s on 8 vCPUs (Intel Xeon).", "r²SCAN single point with band energies, 2 runs (16 atoms, 128 k-points, spin-polarised): 5.1 min (bands at 17 k-points) and 6.9 min (bands at 77 k-points) on 4 vCPUs (Intel Xeon).", "Together these used 3.1 vCPU-hours."]}}